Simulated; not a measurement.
{"formula": "C4H14Li2O12P4", "space_group": "C2/c", "property": "refractive index and optical absorption", "method": {"name": "r²SCAN+rVV10 by independent particles, moved to HSE06's gap, without excitons, local fields, phonons or spin–orbit coupling", "program": "dft", "known_error": "In our tests on 54 crystals with direct gaps over 1.2 eV, it missed the refractive index measured below the gap by 3% on average, while Abbe numbers were about a quarter too high, and absorption near the edge was often only half the measured."}, "notes": ["The onsets share the error of HSE06's gap. In our tests on 19 crystals other than halides to which it gave over 6 eV, HSE06 missed the measured gap, mostly an edge of absorption, by 0.65 eV on average, and was usually too narrow.", "The remaining notes are on the crystal's structure and ground state.", "Another structure of this formula may hold other molecules, as an isomer does, and then isn't a form of the same compound.", "The gap in r²SCAN+rVV10 is typically 20 to 30% too narrow, by our tests."], "caution": "The crystal's structure or ground state is in some doubt; see the notes after the results.", "values": {"refractive_index_at_long_wavelengths": 1.57, "electronic_permittivity": 2.46, "refractive_index_at_589_nm": 1.58, "refractive_index_at_589_nm_by_polarisation": {"along b": 1.56, "perpendicular to the ab plane": 1.57, "along a": 1.61}, "birefringence_at_long_wavelengths": 0.046, "birefringence_at_589_nm": 0.048, "abbe_number": 77, "onset_of_direct_absorption_at_1_per_μm_eV": 7.88, "onset_above_band_gap_eV": 0.35, "onset_of_direct_absorption_at_10_per_μm_eV": 8.79, "direct_absorption_at_589_nm_per_μm": 0, "efficiency_of_an_ideal_solar_cell_0.5_μm_thick_by_direct_absorption_percent": 0.0}, "structure": {"cell": {"a": 16.465, "b": 8.95, "c": 4.763, "beta": 107.18}, "sites": [["Li", "4e", 0, 0.0046, 0.25], ["H", "4e", 0, 0.6451, 0.25], ["H", "8f", 0.1134, 0.3475, 0.4699], ["H", "8f", 0.2017, 0.132, 0.7775], ["H", "8f", 0.246, 0.1013, 0.1584], ["C", "8f", 0.2186, 0.1862, 0.9927], ["P", "8f", 0.1207, 0.2448, 0.0499], ["O", "8f", 0.0664, 0.113, 0.0712], ["O", "8f", 0.076, 0.3512, 0.7956], ["O", "8f", 0.1517, 0.3341, 0.3478]], "relaxed_in": "r²SCAN+rVV10", "starting_structure": "a measured one from the Crystallography Open Database"}, "ground_state": {"method": "r²SCAN+rVV10", "program": "dft", "energy_above_hull_meV_per_atom": 44, "magnetic_order": "none"}, "notes_on_the_results": {"notes": ["Every transition is moved up by 1.19 eV, which makes the least direct gap 7.53 eV, as in HSE06. That is also its band gap, to within 0.02 eV.", "The transition across r²SCAN+rVV10's least direct gap, at Γ, is weak: its Kane energy 2|p|²/m is 0.06 eV, as a mean over polarisations. That is summed over the 2 transitions within about 0.03 eV of the lowest. The first transition at that point whose mean Kane energy is 1 eV or more lies 0.87 eV higher.", "Direct absorption that is under 1 per μm, but can still matter in a thick piece, begins at the least direct gap of 7.53 eV.", "Some polarisation reaches 1 per μm at 7.75 eV, and at 8.39 eV all of them do, a spread of 0.64 eV. The first polarisation lies at 19° from a and the last at 31° from c, 84° apart.", "Up to 15 eV, the mean ε₂, smoothed, has a peak of 3.5 at 12.3 eV.", "The remaining notes are on the crystal's structure and ground state.", "The crystal's relaxation moved far from the starting structure.", "Its cell's c ends 12% shorter than in the measured structure from which it began, which is beyond the usual error.", "Another structure of this formula, in space group C2/c too but with its atoms arranged differently, lies 16 meV per atom below the crystal."]}, "run_times": {"this_property": ["HSE06 single point with band energies (36 atoms, 16 k-points, bands at 4 k-points): 23 s on 16 vCPUs (AMD EPYC).", "r²SCAN+rVV10 single point with independent-particle optics, 2 runs (36 atoms, 48 k-points): 15 s (1 k-point for the optics, 62 empty bands) and 2.5 min (89 empty bands) on 16 vCPUs (AMD EPYC).", "Together these used 50 vCPU-minutes."]}}